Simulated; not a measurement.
{"formula": "Li3BO3", "space_group": "P2_1/c", "property": "the electronic and static permittivities, Born charges and optical vibrations at Γ", "method": {"name": "the dielectric response, starting from the crystal as relaxed in BLYP", "program": "our DFT code", "run_in": "BLYP", "as_run": ["Our DFT code calculated the response to a field and the vibrations at Γ by perturbation theory in BLYP, for the relaxed crystal."], "by_quantity": ["birefringence: BLYP, of the electrons alone, at long wavelengths; in size", "refractive index: BLYP, of the electrons alone, at long wavelengths"], "in_general": "Perturbation theory gives the electronic permittivity and, except in most magnets, the Born charges. Where it can't take the ground state's functional, another stands in. Harmonic vibrations give the ions' part. Against measurements, r²SCAN's electronic permittivity was typically 5% off (HSE06's 2%), at worst 31% high or 66% low, and the top frequency 3%. Across 120 crystals, r²SCAN's static permittivity was typically 4% off below 20, and 21% above. Our DFT code gives the electrons' response and force constants. A repeat uses VASP. Our own scripts take slopes where runs give only forces or Berry phases, impose symmetry and sum rules, find the modes, and apply Gonze and Lee's formulas."}, "notes": ["Our DFT code calculated the response to a field and the vibrations at Γ by perturbation theory in BLYP, for the relaxed crystal."], "values": {"electronic_permittivity": 2.57, "static_permittivity": 7.5, "refractive_index": 1.603, "birefringence": 0.083, "lowest_optical_vibration_at_Γ_in_cm⁻¹": 119, "highest_vibration_at_Γ_without_the_longitudinal_shift_in_cm⁻¹": 1321, "highest_vibration_at_Γ_with_the_longitudinal_shift_in_cm⁻¹": 1338}, "structure": {"cell": {"a": 3.322, "b": 9.245, "c": 8.446, "beta": 101.9}, "sites": [["Li", "4e", 0.0098, 0.2278, 0.4832], ["Li", "4e", 0.2247, 0.0236, 0.8882], ["Li", "4e", 0.4059, 0.5729, 0.8674], ["B", "4e", 0.3003, 0.1867, 0.2444], ["O", "4e", 0.1461, 0.172, 0.7186], ["O", "4e", 0.2678, 0.094, 0.112], ["O", "4e", 0.4655, 0.138, 0.3997]], "relaxed_in": "BLYP", "starting_structure": "a measured one from the Crystallography Open Database"}, "notes_on_the_results": {"notes": ["Electronic permittivity ε∞, with the ions held: 2.59 along b, and from 2.43 to 2.69 in the plane of a and c, with a mean of 2.57. Well below the gap and above the vibrations, the mean gives a refractive index of 1.603, and the birefringence is 0.083.", "Born charges in e, as means over directions, with their range over an element's sites: Li +0.99 to +1.06, B +1.86, O −1.65 to −1.63.", "Static permittivity, with the ions free and the cell held: 6.81 along b, and from 5.86 to 9.68 in the plane of a and c, with a mean of 7.45. Of the 4.88 that the ions add to the mean, 0.66 comes from the vibration at 437 cm⁻¹ (kinetic energy 84% Li and 16% O), 0.63 from that at 189 cm⁻¹ (58% O and 42% Li) and 0.57 from that at 364 cm⁻¹ (82% Li and 15% O). The lowest vibration that adds 0.1 or more is at 178 cm⁻¹ (75% O and 25% Li), and adds 0.17. The polar vibrations' mean frequency, weighted by what each adds and taken over inverse squares, is 301 cm⁻¹. That leaves out those under 178 cm⁻¹, which together add only 0.08.", "Optical vibrations at Γ, without the longitudinal shift, run from 119 to 1321 cm⁻¹, and number 81. The lowest one's kinetic energy is 67% O and 30% Li, and the highest one's 72% B and 27% O. With the field that a long polar wave brings, the highest frequency in any direction is 1338 cm⁻¹."]}, "run_times": {"this_calculation": ["Our DFT code, BLYP DFPT Γ-point phonons, permittivity and Born charges with their ground state (28 atoms, 48 k-points, 48-point k-mesh for the density and further k-points of its own for the field's response): 31 s on 16 vCPUs (AMD EPYC)."]}}